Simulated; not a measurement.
{"formula": "CoIrO4", "space_group": "Cmmm", "property": "Bader charges", "method": {"name": "r²SCAN+U (U = 2.3 eV on Co), with Bader's analysis of the density", "program": "our DFT code", "known_error": "In our tests on over 100 crystals, our DFT code's and VASP's mean charges of an element differed by 0.01 e in the median, and by about 0.3 e at most, in perchlorates, where our DFT code's match a calculation with all the electrons."}, "notes": ["A Bader charge is not an oxidation state: in a salt it's usually smaller, and in an alloy it also counts how the atoms share the space.", "Our own script averages the atoms' charges, and gives any maximum of the density on a bond between two like atoms of a non-metal or metalloid to those atoms.", "Electrons between the atoms, as in an electride, count as an atom's unless the density has a maximum there.", "The values leave out spin–orbit coupling.", "The remaining notes are on the crystal's structure and ground state.", "The magnetic orders were compared without spin–orbit coupling, which is strong on Ir, and can change which is lowest.", "r²SCAN+U can choose the wrong magnetic order, or give one to a crystal that really has none."], "caution": "The crystal's structure or ground state is in some doubt; see the notes after the results.", "values": {"mean_charges_e": {"Co": 1.57, "Ir": 2.18, "O": -0.94}, "mean_basin_volumes_Å3": {"Co": 8.1, "Ir": 11.1, "O": 10.8}}, "structure": {"cell": {"a": 6.246, "b": 6.443, "c": 3.107}, "sites": [["Co", "2a", 0, 0, 0], ["Ir", "2c", 0.5, 0, 0.5], ["O", "4h", 0.2042, 0, 0.5], ["O", "4i", 0, 0.3091, 0]], "relaxed_in": "r²SCAN+U (U = 2.3 eV on Co)", "starting_structure": "a calculated one, made by putting other elements into a structure from the Materials Project or the Crystallography Open Database and relaxing it with the learned potential PET-OMat"}, "ground_state": {"method": "r²SCAN+U", "program": "our DFT code", "energy_above_hull_meV_per_atom": 15, "magnetic_order": "ferrimagnetic", "kind_of_order_is_decided_in_this_method": false}, "notes_on_the_results": {"notes": ["The remaining notes are on the crystal's structure and ground state.", "The crystal lies 15 meV per atom above another structure of this formula, one from Alexandria in space group I4_1md.", "The magnetic order is undecided, since the states that were compared may fill their orbitals differently.", "The crystal comes out as a metal with its U, which suits insulators: a U favours moments, and an order of charges or orbitals that would open a gap can be missed."]}, "run_times": {"this_property": ["Our DFT code, r²SCAN+U single point with Bader charges (6 atoms, 1,440 k-points, spin-polarised): 61 s on 4 vCPUs (AMD EPYC)."]}}